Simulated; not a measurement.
{"formula": "Sr2BiF2", "space_group": "I4/mmm", "property": "relaxed structure and formation energy", "method": {"name": "r²SCAN", "program": "dft", "known_error": "On oxides and halides in our tests, it missed measured formation enthalpies by 0.07 eV per atom and volumes by 1% on average. Its competing phases and elements may have used any of our builds. Put on one zero, their energies agreed within 0.13 meV per atom in nine of ten, but about one magnetic run in fifty ended in another state."}, "notes": ["A learned potential took the relaxation's first steps, and DFT finished it. No distortion of lower symmetry was looked for, except any that an order of spins or orbitals brings, so the crystal may be unstable against one.", "The values with spin–orbit coupling rest on a further run, with no atom moved. All the others leave it out.", "The hull is built from a list of measured and predicted phases of these elements, in the same method. Most of those were relaxed by a learned potential and then loosely by DFT, which in a few left the potential's cell as it was.", "Without spin–orbit coupling, which lowers free atoms of Tl, Pb, Bi and Po, the cohesive energy is too high.", "The states at the Fermi level are averaged over about 0.1 eV.", "The formation energy is relative to fcc Sr (ferromagnetic in r²SCAN, unlike the real metal; the moments lower that metal by about 8 meV per Sr atom), rhombohedral Bi and F₂ molecules.", "Our list of phases has no other structure of this formula, so none was compared."], "structure": {"cell": {"a": 4.068, "c": 14.386}, "sites": [["Sr", "4e", 0, 0, 0.3477], ["Bi", "2a", 0, 0, 0], ["F", "4d", 0, 0.5, 0.25]], "relaxed_in": "r²SCAN", "before_relaxation": {"source": "a guess, made by putting other elements into another crystal's structure, and relaxing or resizing it with learned potentials", "space_group": "I4/mmm", "cell": {"a": 4.044, "c": 14.436}, "sites": [["Sr", "4e", 0, 0, 0.3484], ["Bi", "2a", 0, 0, 0], ["F", "4d", 0, 0.5, 0.25]]}}, "values": {"formation_energy_eV_per_atom": -2.961, "energy_above_hull_meV_per_atom": 0, "cohesive_energy_eV_per_atom": 4.49, "band_gap_eV": 0.0, "states_at_fermi_level_per_eV_per_atom": 0.14, "unenhanced_sommerfeld_coefficient_mJ_per_K2_per_mol_of_atoms": 0.33, "density_g_per_cm3": 5.89, "volume_Å3_per_atom": 23.8, "magnetic_order": "none", "formation_energy_with_spin_orbit_eV_per_atom": -2.964, "band_gap_with_spin_orbit_eV": 0.0, "states_at_fermi_level_with_spin_orbit_per_eV_per_atom": 0.14, "dimensions_of_bonding": 3, "is_polar": false, "nearest_neighbours_Å": {"Sr–F": 2.47, "Sr–Bi": 3.62}, "neighbours": {"Sr": "4 F at 2.47 Å and 4 Bi at 3.62 Å", "Bi": "8 Sr at 3.62 Å", "F": "4 Sr at 2.47 Å"}, "lowest_mixture_of_other_formulas": [{"formula": "Sr3BiF4", "space_group": "P4/mmm", "share_of_atoms": 0.8, "formation_energy_eV_per_atom": -3.441, "structure_is_from": "our own calculations"}, {"formula": "SrBi", "space_group": "P-62m", "share_of_atoms": 0.2, "formation_energy_eV_per_atom": -1.019, "structure_is_by_analogy": true}], "energy_above_that_mixture_meV_per_atom": -4}, "notes_on_the_results": {"notes": ["Through its 4 F, Sr shares edges with 4 Sr, and corners with 4 Sr (Sr–F–Sr 111°). That count leaves out Bi.", "The relaxed crystal is itself among the listed phases, one built by analogy with a form of Sr₂BiH₂.", "No moments survive from a start with parallel spins. The first, coarse run had moments, which died in the relaxation."]}, "run_times": {"relaxation_and_ground_state": ["The learned potential PET-MAD, first guess at the structure, which DFT may not use (5 atoms): 15 s on 4 vCPUs (AMD EPYC).", "r²SCAN single point, 4 runs (5 atoms): from 6 s (72 k-points, spin-polarised) to 18 s (800 k-points) on 4 vCPUs (Intel Xeon), summing to 43 s.", "r²SCAN relaxation, 2 runs (5 atoms, 400 k-points, spin-polarised, 6 steps): 9 to 10 s each on 16 vCPUs (AMD EPYC).", "r²SCAN single point with band energies (5 atoms, 400 k-points, bands at 172 k-points): 15 s on 4 vCPUs (Intel Xeon).", "r²SCAN single point with density of states (5 atoms, 147 k-points, 1,176-point k-mesh for the density of states): 25 s on 4 vCPUs (Intel Xeon).", "r²SCAN+SOC single point with density of states (5 atoms, 147 k-points, 1,176-point k-mesh for the density of states): 13 s on 16 vCPUs (AMD EPYC).", "Together these used 15 vCPU-minutes."]}}